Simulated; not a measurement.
{"formula": "TiRuRhZn", "space_group": "P4mm", "property": "plasma frequency and Fermi velocity", "method": {"name": "r²SCAN", "program": "The DFT code and BoltzTraP2 26.3.1", "known_error": "In our tests on 28 metals, its plasma frequencies missed the measured ones by 13% in the median and were mostly too high, most of all in the magnets Fe and FeSn, at 1.7 and 2.6 times the measured."}, "notes": ["BoltzTraP2 interpolated the bands from 324 irreducible k-points. The sums over the Fermi surface are at 300 K, without spin–orbit coupling. The plasma frequency is Drude's, unscreened. All electrons are taken to have one mean free path λ, which isn't calculated. Correlations that make electrons heavier are left out."], "values": {"plasma_frequency_eV": 4.61, "rms_fermi_velocity_1e5_m_per_s": 4.86, "resistivity_times_mean_free_path_1e-16_ohm_m2": 12.2, "lowest_plasma_frequency_eV": 4.43, "highest_plasma_frequency_eV": 4.7, "resistivity_times_mean_free_path_along_best_axis_1e-16_ohm_m2": 11.8, "resistivity_times_mean_free_path_along_worst_axis_1e-16_ohm_m2": 12.3}, "structure": {"cell": {"a": 3.057, "c": 5.944}, "sites": [["Ti", "1a", 0, 0, 0], ["Ru", "1b", 0.5, 0.5, 0.2405], ["Rh", "1b", 0.5, 0.5, 0.7379], ["Zn", "1a", 0, 0, 0.4912]], "relaxed_in": "r²SCAN", "starting_structure": "a calculated one from the Alexandria database"}, "ground_state": {"method": "r²SCAN", "program": "dft", "energy_above_hull_meV_per_atom": 35, "magnetic_order": "none"}, "notes_on_the_results": {"notes": ["The plasma frequency is 4.70 eV in the ab plane and 4.43 along c, with a root mean square of 4.61. On their own k-mesh, these sums have 0.48 states per eV and atom at the Fermi level.", "The resistivity times λ is 12.3 × 10⁻¹⁶ Ω m² in the ab plane and 11.8 along c, with a harmonic mean of 12.2."]}, "run_times": {"this_property": ["r²SCAN single point with band energies, 3 runs (4 atoms, 810 k-points): from 13 s (bands at 135 k-points) to 18 s (bands at 320 k-points) on 4 vCPUs (AMD EPYC), summing to 44 s.", "BoltzTraP2, band interpolation and Boltzmann transport, 2 runs (4 atoms, 5 bands): 6 s (135 irreducible k-points) and 7 s (324 irreducible k-points) on 4 vCPUs (AMD EPYC).", "Together these used 3.8 vCPU-minutes."]}}